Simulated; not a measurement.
{"formula": "BaIrO3", "space_group": "C2/c", "property": "pair of antisites", "of": {"defect": "Ba and Ir on each other's sites", "charge": 0}, "method": {"name": "r²SCAN supercell, relaxed in a fixed cell", "program": "dft", "known_error": "It wasn't checked against measurement; in seven tests a larger cell changed it by up to 0.34 eV, and may change it by more where the two atoms aren't neighbours or leave their sites."}, "notes": ["Those differ slightly, which adds to the error of any difference between the runs, and can by itself fail a check.", "Two nearby atoms of unlike elements, from among Ba and Ir, were exchanged in a ferromagnetic supercell of 90 atoms that repeats every 9.9 Å, and all atoms were relaxed in the fixed cell.", "An element's sites are numbered in the order in which the structure lists them.", "The values leave out spin–orbit coupling.", "The remaining notes are on the crystal's structure and ground state.", "The measured crystal that matches it was made under high pressure, and may be only metastable at normal pressure.", "A real form can lie above another if it is made at high pressure or temperature. DFT can also misrank two forms, as r²SCAN puts rutile above anatase, and hcp Co above bcc.", "Without a U, r²SCAN can turn an insulating oxide or halide with moments into a metal.", "The magnetic orders were compared without spin–orbit coupling, which is strong on Ir, and can change which is lowest.", "r²SCAN can give a metal moments that are too large, or that the real one lacks, and can choose the wrong order."], "caution": "The crystal's structure or ground state is in some doubt; see the notes after the results.", "structure": {"cell": {"a": 5.76, "b": 9.903, "c": 14.415, "beta": 91.91}, "sites": [["Ba", "4e", 0, 0.0039, 0.25], ["Ba", "8f", 0.0099, 0.3335, 0.5937], ["Ir", "4a", 0, 0, 0], ["Ir", "8f", 0.0102, 0.335, 0.1546], ["O", "4e", 0, 0.4858, 0.25], ["O", "8f", 0.0465, 0.1551, 0.0872], ["O", "8f", 0.2021, 0.0888, 0.9076], ["O", "8f", 0.2197, 0.4098, 0.4428], ["O", "8f", 0.2765, 0.2367, 0.7425]], "relaxed_in": "r²SCAN", "starting_structure": "a measured one from the Crystallography Open Database"}, "values": {"energy_to_exchange_two_nearby_atoms_eV": 5.3}, "ground_state": {"method": "r²SCAN", "program": "dft", "energy_above_hull_meV_per_atom": 36, "magnetic_order": "ferromagnetic"}, "notes_on_the_results": {"notes": ["The cheapest pair is Ba2–Ir2 (3.46 Å), whose exchange takes 5.30 eV.", "The mean distance to the atoms that were nearest to each site goes from 2.79 to 2.69 Å with Ir on Ba2's site (7 O, which end at 1.98 to 3.38 Å) and from 2.03 to 2.51 Å with Ba on Ir2's site (6 O, which end at 2.37 to 2.64 Å). The distances that shorten by 0.4 Å or more, to under 3.6 Å, are 3 Ir–O from 2.67 to 1.99 Å, 2 Ir–O from 3.06 to 2.08 Å, 1 Ba–O from 3.39 to 2.91 Å, 1 Ir–Ir from 3.57 to 2.94 Å, 2 Ba–O from 4.19 to 3.59 Å, 2 Ir–O from 4.24 to 3.32 Å and 6 more, which may include new bonds. Besides, 4 O move by 0.7 to 1.2 Å.", "The exchanged atoms' moments: Ir +0.2 μB, against +0.4 on its own site. Each is counted in a sphere whose size follows the atom's shortest bond, so part of a change can come from that. It changes the crystal's net moment by −6.32 μB.", "A learned potential (PET-OMat) finds the crystal itself ready to distort, which may be its own error, so DFT started from the undistorted crystal. Other minima weren't looked for, and one may be lower. Also relaxed: Ba2–Ir1 (3.59 Å), 0.26 eV higher; Ba2–Ir2 (3.40 Å), 0.30 eV higher; Ba2–Ir2 (3.42 Å), 0.41 eV higher; Ba2–Ir2 (3.58 Å), 0.52 eV higher; Ba2–Ir1 (3.57 Å), 0.80 eV higher; Ba1–Ir1 (3.60 Å), 0.88 eV higher; Ba1–Ir2 (3.52 Å), 0.98 eV higher; Ba1–Ir2 (3.56 Å), 1.03 eV higher; Ba1–Ir2 (3.69 Å), 1.29 eV higher. That comparison is only on the relaxation's coarser k-points.", "The remaining notes are on the crystal's structure and ground state.", "The crystal lies 36 meV per atom above another structure of this formula, one from our own calculations in space group Pnma.", "Spin–orbit coupling takes the ground state's density of states at the Fermi level from 0.40 to 0.48 per eV per atom.", "Spin–orbit coupling takes the ground state's largest spin moment from 0.64 to 0.29 μB."]}, "run_times": {"this_property": ["The learned potential PET-OMat, relaxations of a supercell with an antisite pair (90 atoms, 10 defect positions): 90 s on 16 vCPUs (AMD EPYC).", "r²SCAN relaxation in a fixed cell, 2 runs (90 atoms, 18 k-points, spin-polarised): 2.5 h (22 steps) and 3.7 h (23 steps) on 16 vCPUs (AMD EPYC).", "r²SCAN single point, 18 runs (spin-polarised): from 23 s (30 atoms, 54 k-points) to 5.5 min (30 atoms, 360 k-points) on 16 vCPUs (AMD EPYC), summing to 66 min.", "r²SCAN single point (90 atoms, 120 k-points, spin-polarised): 12 min on 32 vCPUs (AMD EPYC).", "r²SCAN relaxation in a fixed cell, 11 runs (90 atoms, 18 k-points, spin-polarised): from 5.0 min (7 steps) to 20 min (21 steps) on 16 vCPUs (AMD EPYC), summing to 2.7 h.", "Together these used 165 vCPU-hours.", "Its runs, timed or not, include those on the perfect crystal."]}}